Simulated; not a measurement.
{"material": "amorphous SiO₂/largely crystalline HfO₂ with an oxide layer of 75% Gd and 25% Ge", "family": "dipole layers between amorphous silica and largely crystalline hafnia", "design": {"dopant": "Ge", "codopant": "Gd", "share": 75}, "added_cations_1e14_per_cm2": {"Gd": 5.44, "Ge": 1.81}, "method": "Learned potentials made this structure. NEP89 quenched the two films, and PET-MAD relaxed them, and then, with every mass set to 25 u, melted the middle of the stack at 5000 K, held it at 3200 K for 4.5 ps, cooled it to 1400 K in 9 ps and then to 100 K, and relaxed it. r²SCAN in VASP at 420 eV (PAW, Γ point, dipole correction) then relaxed it for up to 12 steps, towards 0.12 eV/Å. Atoms tagged 0 stayed where the potentials put them, and those tagged 2 moved as one body. A threshold shift is the vacuum step of a blank, which is the same stack with a layer of HfO₂, less this stack's. The learned potential is poor for open 4f shells, so it melted Y in place of Gd, and only the DFT relaxation tells the two apart. There Gd is trivalent, with its 4f electrons held in the core, so their levels are left out of the gap. Our DFT code has no PAW file of Eu, Gd or Yb with 4f in the core, so VASP calculated these cells. The undoped ones are our DFT code's.", "check_against_measurements": "This method missed its check: for six elements, differences between mean shifts were 0.32 V off, where 0.25 was allowed and predicting no change gives 0.44. That supports a large change's direction, and not its size. The other quantities are unchecked. Measured with Gd alone, in other stacks: about −0.35 V from a cap of unknown dose, though +0.11 V without the gate's silicon overlayer (Caraveo-Frescas et al., Applied Physics Letters, 2012). No measured shift was compared for Ge.", "limits": "There is no silicon channel, gate metal or fixed charge, and the layer was put at the interface by hand. The potentials have no explicit long-range electrostatics. PET-MAD's energies favour large dipoles more than r²SCAN's do, so it probably exaggerates differences between layers. The slab's free faces can set its gap. The melt's height is fixed by an assumed volume for each oxide, which the added thickness mostly repeats.", "note": "This is one small glass. Its step scatters from glass to glass by 0.6 to 1.2 V, depending on the layer, so only the mean of many is a prediction. A state's shares are of its weight inside VASP's PAW spheres, and another division would give other shares.", "zero_of_the_shifts": "The blank only adds HfO₂ to HfO₂, which should shift nothing, yet its vacuum step lies 0.26 ± 0.05 V from that of the stack with no layer, for an unknown cause. So the zero of these shifts is unsure by about that much, and those from the blank were mostly more negative than the measured ones.", "threshold_shift_of_all_cells_V": {"mean": -0.382, "standard_error": 0.074, "cells": 127, "mean_from_the_stack_with_no_layer": -0.122}, "r2SCAN": {"vacuum_step_hafnia_less_silica_eV": -1.22, "slab_gap_eV": 4.371, "highest_filled_state_shares": {"Si": 0.0, "O": 0.97, "Hf": 0.0, "Gd": 0.02, "Ge": 0.0}, "lowest_empty_state_shares": {"Si": 0.0, "O": 0.25, "Hf": 0.57, "Gd": 0.07, "Ge": 0.11}, "threshold_shift_V": -0.474, "largest_force_left_eV_per_angstrom": 0.092, "dopants": {"Gd": {"effective_coordination_number": 5.03, "oxygen_bond_angstrom": 2.266, "share_of_its_oxygens_on_Si": 0.52, "share_of_its_oxygens_on_Hf": 0.56}, "Ge": {"effective_coordination_number": 4.24, "oxygen_bond_angstrom": 1.797, "share_of_its_oxygens_on_Si": 0.22, "share_of_its_oxygens_on_Hf": 0.78}}, "Si_O_Si_bridges": 40, "oxygens_on_one_Si": 16, "O_O_bonds": 0}, "structure_from_the_learned_potentials": {"cell_angstrom": [10.5, 10.5, 29.0], "elements": "Si O O O O O Si O O O O O Si Si O Si O O O Si O O O Si O Si Si Si O O Si Si O Si Si Si O O O Si Si O Si O O Si O O O O O Si O Si O O O O Si O Si O Si O O O O O O O O O O O O O O O Hf Hf O O O O O Hf Hf Hf Hf O O O O O O O Hf O Hf Hf O Hf O Hf Hf O O O O O Hf O O O O O O Hf O O O Hf O O Hf Hf O Hf O O Hf O Hf Hf O Hf O O O O O O Hf Hf O O Gd O O Gd O O Gd Gd O Ge O O Ge O O Gd O O Gd", "tags": "110111110011111110000100100001110110001000001000001010101010001011100111111222121221212111212211212222212221112112122112121111122212212211122211111111111111111111111", "positions_angstrom": [[9.73, 2.221, 11.75], [0.441, 8.506, 13.271], [5.498, 1.942, 7.679], [4.498, 9.66, 14.386], [8.564, 1.316, 12.33], [3.379, 7.781, 10.105], [2.496, 6.694, 9.366], [1.252, 5.009, 12.62], [8.62, 5.064, 6.58], [3.021, 6.167, 7.886], [1.359, 0.678, 9.849], [6.062, 2.131, 12.354], [6.581, 8.808, 10.83], [7.026, 0.88, 12.286], [3.67, 4.785, 12.601], [10.105, 5.192, 12.579], [5.683, 8.467, 12.224], [2.45, 4.68, 5.676], [6.457, 4.384, 7.908], [3.416, 8.642, 6.14], [3.221, 0.674, 7.319], [8.384, 5.983, 8.998], [1.993, 8.897, 6.936], [6.089, 3.212, 6.857], [9.807, 6.077, 13.921], [8.752, 9.887, 7.202], [2.376, 6.126, 6.371], [6.188, 8.374, 7.691], [5.011, 3.895, 5.854], [4.027, 1.247, 9.675], [2.43, 4.467, 11.584], [1.851, 1.365, 11.227], [9.232, 0.253, 5.902], [8.167, 6.228, 10.587], [5.9, 9.133, 13.72], [0.744, 7.982, 7.463], [3.233, 3.182, 7.672], [9.786, 8.64, 7.374], [1.107, 7.561, 8.99], [7.53, 5.58, 7.695], [8.826, 3.444, 6.481], [0.48, 1.343, 7.519], [0.002, 1.269, 5.96], [3.533, 9.895, 5.11], [2.3, 5.354, 10.25], [3.462, 3.5, 6.073], [7.404, 2.807, 6.009], [4.726, 8.61, 7.074], [8.807, 0.345, 8.521], [3.287, 2.171, 5.166], [6.09, 3.742, 17.787], [3.953, 1.818, 8.221], [6.884, 10.396, 13.604], [2.821, 0.724, 5.713], [2.443, 2.914, 11.168], [9.991, 2.781, 5.553], [2.812, 0.164, 11.826], [9.069, 2.975, 8.023], [0.075, 7.452, 14.417], [6.768, 6.92, 7.273], [9.789, 1.638, 8.58], [0.836, 6.633, 6.533], [1.877, 1.869, 15.37], [7.237, 9.408, 7.028], [7.844, 7.818, 10.859], [9.792, 2.195, 10.135], [9.503, 3.694, 12.45], [3.229, 7.18, 5.459], [1.272, 0.677, 5.199], [7.004, 5.276, 11.096], [6.522, 8.174, 14.922], [5.954, 8.634, 9.306], [0.811, 5.292, 20.093], [5.815, 1.598, 16.452], [0.696, 1.777, 20.13], [10.013, 5.259, 23.841], [1.956, 5.265, 23.88], [7.524, 3.517, 22.072], [2.246, 5.178, 18.642], [0.808, 0.009, 23.461], [5.812, 9.797, 17.799], [10.051, 3.508, 21.883], [1.958, 8.758, 23.88], [6.694, 7.486, 19.072], [4.758, 5.271, 23.822], [9.921, 0.123, 19.747], [3.389, 8.763, 22.346], [10.092, 3.562, 19.774], [2.737, 4.999, 14.617], [9.279, 8.746, 20.186], [4.76, 1.77, 23.824], [1.318, 7.083, 18.304], [10.05, 7.011, 21.884], [4.799, 7.015, 21.863], [1.121, 3.534, 18.441], [3.654, 3.272, 18.073], [8.641, 5.266, 22.368], [4.159, 6.731, 15.22], [8.641, 1.766, 22.368], [0.809, 7.011, 23.462], [7.526, 7.018, 22.072], [6.049, 0.019, 23.455], [4.758, 8.768, 23.82], [2.022, 1.695, 18.655], [0.81, 3.51, 23.462], [2.27, 0.011, 22.062], [4.798, 3.514, 21.867], [3.56, 0.404, 18.113], [6.122, 5.112, 19.92], [3.603, 5.126, 20.188], [6.051, 3.518, 23.455], [2.641, 9.252, 16.233], [4.021, 8.746, 20.182], [7.198, 5.268, 23.885], [1.018, 10.287, 18.62], [2.273, 3.514, 22.065], [10.014, 8.767, 23.84], [10.165, 6.93, 19.669], [6.592, 5.471, 14.022], [1.96, 1.76, 23.88], [4.503, 4.11, 15.258], [6.051, 7.018, 23.452], [3.932, 6.665, 18.089], [8.89, 10.46, 17.82], [4.979, 6.937, 19.764], [7.511, 5.364, 18.446], [6.036, 1.68, 19.602], [3.39, 1.763, 22.348], [7.201, 1.77, 23.89], [7.523, 0.02, 22.074], [4.984, 3.447, 19.716], [7.198, 8.77, 23.886], [3.389, 5.266, 22.348], [4.782, 0.046, 19.629], [2.27, 7.014, 22.061], [8.641, 8.769, 22.366], [8.724, 1.769, 20.115], [2.286, 5.238, 16.581], [3.545, 1.751, 20.227], [4.797, 0.016, 21.867], [10.018, 1.76, 23.836], [10.049, 0.007, 21.881], [2.662, 7.299, 16.672], [4.48, 10.455, 16.361], [9.905, 8.217, 15.707], [1.07, 1.668, 16.774], [3.004, 9.856, 9.563], [1.361, 0.525, 14.634], [6.751, 6.322, 16.748], [7.66, 8.393, 17.294], [9.625, 5.999, 11.281], [6.846, 10.39, 10.989], [2.328, 9.455, 13.53], [7.521, 1.832, 18.04], [8.718, 3.689, 18.22], [5.919, 6.446, 15.215], [1.754, 3.278, 14.643], [1.636, 6.921, 14.826], [4.777, 3.061, 16.6], [8.999, 6.78, 18.083], [8.814, 5.334, 20.216], [5.854, 4.232, 12.493], [0.617, 1.582, 12.264], [3.47, 1.689, 15.784], [0.404, 10.038, 16.539]]}, "structure_after_r2SCAN": {"cell_angstrom": [10.5, 10.5, 29.0], "elements": "Si O O O O O Si O O O O O Si Si O Si O O O Si O O O Si O Si Si Si O O Si Si O Si Si Si O O O Si Si O Si O O Si O O O O O Si O Si O O O O Si O Si O Si O O O O O O O O O O O O O O O Hf Hf O O O O O Hf Hf Hf Hf O O O O O O O Hf O Hf Hf O Hf O Hf Hf O O O O O Hf O O O O O O Hf O O O Hf O O Hf Hf O Hf O O Hf O Hf Hf O Hf O O O O O O Hf Hf O O Gd O O Gd O O Gd Gd O Ge O O Ge O O Gd O O Gd", "tags": "110111110011111110000100100001110110001000001000001010101010001011100111111222121221212111212211212222212221112112122112121111122212212211122211111111111111111111111", "positions_angstrom": [[9.756, 1.896, 11.756], [0.483, 8.05, 13.3], [5.498, 1.942, 7.679], [4.536, 9.214, 14.259], [8.724, 0.817, 12.307], [3.325, 7.64, 10.238], [2.458, 6.607, 9.389], [1.16, 4.614, 12.527], [8.62, 5.064, 6.58], [3.021, 6.167, 7.886], [1.387, 0.449, 9.775], [6.256, 1.774, 12.538], [6.589, 8.54, 10.824], [7.153, 0.488, 12.374], [3.616, 4.518, 12.482], [10.02, 4.794, 12.532], [5.683, 8.104, 12.16], [2.45, 4.68, 5.676], [6.457, 4.384, 7.908], [3.416, 8.642, 6.14], [3.221, 0.674, 7.319], [8.445, 5.93, 8.956], [1.993, 8.897, 6.936], [6.089, 3.212, 6.857], [9.706, 5.647, 13.868], [8.752, 9.887, 7.202], [2.376, 6.126, 6.371], [6.188, 8.374, 7.691], [5.011, 3.895, 5.854], [4.06, 1.194, 9.655], [2.364, 4.248, 11.467], [1.901, 1.155, 11.135], [9.232, 0.253, 5.902], [8.162, 5.991, 10.544], [5.96, 8.679, 13.678], [0.744, 7.982, 7.463], [3.233, 3.182, 7.672], [9.786, 8.64, 7.374], [1.124, 7.542, 8.984], [7.53, 5.58, 7.695], [8.826, 3.444, 6.481], [0.48, 1.343, 7.519], [0.002, 1.269, 5.96], [3.533, 9.895, 5.11], [2.211, 5.23, 10.197], [3.462, 3.5, 6.073], [7.404, 2.807, 6.009], [4.726, 8.61, 7.074], [8.807, 0.345, 8.521], [3.287, 2.171, 5.166], [6.083, 3.143, 17.623], [3.953, 1.818, 8.221], [7.006, 9.906, 13.617], [2.821, 0.724, 5.713], [2.415, 2.723, 10.974], [9.991, 2.781, 5.553], [2.886, -0.036, 11.712], [9.069, 2.975, 8.023], [0.053, 6.949, 14.383], [6.768, 6.92, 7.273], [9.789, 1.638, 8.58], [0.836, 6.633, 6.533], [1.977, 1.342, 15.158], [7.237, 9.408, 7.028], [7.866, 7.576, 10.856], [9.827, 2.086, 10.149], [9.376, 3.314, 12.482], [3.229, 7.18, 5.459], [1.272, 0.677, 5.199], [6.966, 5.017, 10.915], [6.493, 7.671, 14.872], [5.927, 8.495, 9.307], [0.793, 4.657, 19.907], [5.837, 1.013, 16.27], [0.685, 1.149, 19.927], [10.01, 4.605, 23.634], [1.953, 4.611, 23.673], [7.521, 2.863, 21.865], [2.238, 4.563, 18.481], [0.805, -0.645, 23.254], [5.842, 9.246, 17.678], [10.047, 2.854, 21.677], [1.954, 8.104, 23.673], [6.701, 6.824, 18.882], [4.754, 4.617, 23.615], [9.945, -0.508, 19.534], [3.385, 8.11, 22.139], [10.089, 2.924, 19.583], [2.755, 4.501, 14.519], [9.289, 8.106, 19.96], [4.756, 1.116, 23.617], [1.302, 6.482, 18.167], [10.047, 6.357, 21.677], [4.796, 6.362, 21.657], [1.128, 2.921, 18.281], [3.66, 2.66, 17.897], [8.638, 4.612, 22.161], [4.118, 6.229, 15.095], [8.637, 1.113, 22.161], [0.805, 6.357, 23.256], [7.523, 6.364, 21.866], [6.046, -0.635, 23.249], [4.755, 8.114, 23.613], [2.032, 1.096, 18.473], [0.806, 2.856, 23.256], [2.267, -0.643, 21.855], [4.795, 2.86, 21.66], [3.574, -0.175, 17.941], [6.114, 4.477, 19.749], [3.598, 4.487, 20.004], [6.047, 2.864, 23.248], [2.682, 8.679, 16.093], [4.046, 8.111, 19.989], [7.195, 4.614, 23.678], [1.043, 9.712, 18.388], [2.269, 2.86, 21.858], [10.01, 8.113, 23.633], [10.148, 6.278, 19.486], [6.545, 5.103, 13.77], [1.957, 1.106, 23.673], [4.546, 3.63, 15.114], [6.047, 6.364, 23.246], [3.918, 6.06, 17.938], [8.948, 9.863, 17.638], [4.992, 6.297, 19.583], [7.499, 4.72, 18.272], [6.016, 1.068, 19.44], [3.386, 1.109, 22.141], [7.198, 1.116, 23.683], [7.519, -0.634, 21.867], [4.982, 2.822, 19.531], [7.195, 8.116, 23.679], [3.385, 4.612, 22.141], [4.783, -0.57, 19.452], [2.266, 6.36, 21.854], [8.637, 8.115, 22.16], [8.729, 1.103, 19.943], [2.319, 4.657, 16.454], [3.524, 1.122, 20.042], [4.794, -0.637, 21.66], [10.015, 1.106, 23.63], [10.045, -0.647, 21.674], [2.632, 6.754, 16.578], [4.516, 9.892, 16.243], [9.812, 7.664, 15.653], [1.156, 1.141, 16.551], [3.109, 9.716, 9.439], [1.509, -0.003, 14.394], [6.764, 5.676, 16.562], [7.748, 7.774, 17.126], [9.584, 5.632, 11.242], [6.839, 10.112, 11.029], [2.456, 8.943, 13.212], [7.522, 1.181, 17.844], [8.715, 3.051, 18.057], [5.871, 5.908, 15.09], [1.856, 2.759, 14.439], [1.557, 6.328, 14.805], [4.792, 2.486, 16.41], [9.016, 6.08, 17.896], [8.801, 4.684, 20.036], [5.813, 3.849, 12.264], [0.702, 1.368, 12.209], [3.552, 1.155, 15.609], [0.443, 9.516, 16.273]]}, "run_times": ["melt and quench of 2 cells with the learned potential PET-MAD, 64 runs (165 atoms): 3,140 to 6,475 s each on 4 vCPUs (AMD EPYC, Intel Xeon).", "r²SCAN relaxation in VASP, 128 runs (165 atoms): 1,196 to 7,557 s each on 16 vCPUs (AMD EPYC, Intel Xeon).", "HSE06 single point in VASP, 4 runs (165 atoms): 1,632 to 2,377 s each on 16 vCPUs (AMD EPYC)."]}